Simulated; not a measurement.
{"formula": "Mn2Rh", "space_group": "Cmcm", "property": "relaxed structure and formation energy", "method": {"name": "r²SCAN", "program": "dft", "known_error": "On magnetic metals in our tests, it missed measured formation enthalpies by 0.08 eV per atom and volumes by 2% on average. Its competing phases and elements may have used one too. Put on one zero, their energies agreed within 0.13 meV per atom in nine of ten, but about one magnetic run in fifty ended in another state."}, "notes": ["A learned potential took the relaxation's first steps, and DFT finished it. No distortion of lower symmetry was looked for, except any that an order of spins or orbitals brings, so the crystal may be unstable against one.", "The hull is built from a list of measured and predicted phases of these elements, in the same method. Most of those were relaxed by a learned potential and then loosely by DFT, which in a few left the potential's cell as it was.", "In our tests the cohesive energies of 22 transition metals missed by 0.4 eV per atom on average, and a compound carries its elements' errors in proportion.", "The states at the Fermi level are averaged over about 0.1 eV.", "A label such as Mn1 counts that element's sites, in the structure's order.", "The formation energy is relative to antiferromagnetic δ-Mn (lower in r²SCAN than its usual form) and fcc Rh.", "Our list of phases has no other structure of this formula, so none was compared.", "r²SCAN can give a metal moments that are too large, or that the real one lacks, and can choose the wrong order.", "r²SCAN's large moments on Mn made several metals' volumes over 5% too large in our tests."], "structure": {"cell": {"a": 3.753, "b": 11.73, "c": 3.8}, "sites": [["Mn", "4c", 0, 0.0772, 0.25], ["Mn", "4c", 0, 0.7536, 0.25], ["Rh", "4c", 0, 0.413, 0.25]], "relaxed_in": "r²SCAN", "before_relaxation": {"source": "a calculated one from the Alexandria database", "space_group": "Cmcm", "cell": {"a": 3.649, "b": 11.39, "c": 3.808}, "sites": [["Mn", "4c", 0, 0.0902, 0.25], ["Mn", "4c", 0, 0.7482, 0.25], ["Rh", "4c", 0, 0.4117, 0.25]]}}, "values": {"formation_energy_eV_per_atom": -0.39, "energy_above_hull_meV_per_atom": 0, "cohesive_energy_eV_per_atom": 4.36, "band_gap_eV": 0.0, "states_at_fermi_level_per_eV_per_atom": 0.45, "unenhanced_sommerfeld_coefficient_mJ_per_K2_per_mol_of_atoms": 1.06, "density_g_per_cm3": 8.45, "volume_Å3_per_atom": 13.94, "magnetic_order": "antiferromagnetic", "kind_of_order_is_decided_in_this_method": true, "net_moment_μB_per_formula_unit": 0.0, "dimensions_of_bonding": 3, "is_polar": false, "nearest_neighbours_Å": {"Mn–Mn": 2.62, "Mn–Rh": 2.65}, "neighbours": {"Mn1": "6 Mn (2 at 2.62, 2 at 2.75 and 2 at 2.79 Å) and 6 Rh (4 at 2.67 and 2 at 2.69 Å) [cuboctahedron]", "Mn2": "4 Rh (2 at 2.65 and 2 at 2.73 Å) and 8 Mn (4 at 2.67, 2 at 2.75 and 2 at 2.79 Å) [cuboctahedron]", "Rh": "10 Mn at 2.65 to 2.73 Å and 2 Rh at 2.79 Å [cuboctahedron]"}, "lowest_mixture_of_other_formulas": [{"formula": "Mn3Rh", "space_group": "Pm-3m", "share_of_atoms": 0.667, "formation_energy_eV_per_atom": -0.331, "structure_is_from": "the Materials Project"}, {"formula": "MnRh", "space_group": "Pm-3m", "share_of_atoms": 0.333, "formation_energy_eV_per_atom": -0.42, "structure_is_from": "the Materials Project"}], "energy_above_that_mixture_meV_per_atom": -29}, "run_times": {"relaxation_and_ground_state": ["The learned potential PET-OMat, first guess at the structure, which DFT may not use (6 atoms): 10 s on 4 vCPUs (AMD EPYC).", "r²SCAN single point, 28 runs (spin-polarised): from 8 s (6 atoms, 540 k-points, light settings) to 1.8 min (6 atoms, 972 k-points) on 4 vCPUs, summing to 12 min.", "r²SCAN single point, 7 runs (spin-polarised, light settings): from 6 s (12 atoms, 288 k-points) to 16 s (12 atoms, 378 k-points) on 16 vCPUs, summing to 70 s.", "r²SCAN single point (6 atoms, 960 k-points, spin-polarised): 3 s on one H100 GPU.", "r²SCAN relaxation, 6 runs (6 atoms, spin-polarised): from 15 s (450 k-points, 4 steps) to 3.0 min (972 k-points, 5 steps) on 4 vCPUs, summing to 6.9 min.", "r²SCAN relaxation (12 atoms, 216 k-points, spin-polarised, 8 steps): 4 s on one H100 GPU.", "r²SCAN relaxation (6 atoms, 480 k-points, spin-polarised, 5 steps): 10 s on 16 vCPUs (AMD EPYC).", "r²SCAN single point (6 atoms, 560 k-points, spin-polarised, light settings): 79 s on 4 vCPUs (Intel Xeon Platinum 8259CL).", "r²SCAN single point with band energies (6 atoms, 972 k-points, bands at 375 k-points, spin-polarised): 46 s on 4 vCPUs (AMD EPYC 9R45).", "Together these used 1.8 vCPU-hours and 7 s of an H100."]}}